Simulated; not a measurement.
{"material": "amorphous Al₀.₇Sr₀.₃O₁.₃₅ on 4H-SiC", "family": "amorphous insulators on GaN and silicon carbide", "design": {"channel": "4H-SiC", "host": "Al", "guest": "Sr", "share": 0.3, "nitrogen": 0}, "what": "one periodic stack of amorphous Al₀.₇Sr₀.₃O₁.₃₅ and 4H-SiC(0001), with two interfaces", "formula": "Al32Sr14C120H24O74Si120", "method": "Quenched from the melt with the learned potential PET-MAD, and partly relaxed in r²SCAN with the channel's inner planes held. The barriers use this stack's line-up, HSE06 edges for the channel, and dielectric-dependent PBE0 edges for the vibrating glass. The channel is two mirrored halves, whose backs are capped with hydrogen and face each other across a gap.", "check_against_measurements": {"summary": "Barriers for holes were compared with 18 photoemission values from three groups, mostly of simple oxides on GaN. A change of insulator within one group's values was 0.63 eV off, against 1.03 eV for predicting no change, but among the metal oxides alone it was hardly better than predicting no change. Barriers for electrons failed the same check (1.6 eV off, no better than no change), and oxynitrides, the interface's own dipole and the other properties are unchecked.", "properties": {"barrier for holes": {"bar": "missed, with an error in a change of 0.63 eV, where 0.5 was allowed and predicting no change gives 1.03", "least_change_taken_as_resolved": "0.65 eV"}}, "failed": {"barrier for electrons": "an error in a change of 1.63 eV, against a bar of 0.50 and 1.60 for predicting no change"}}, "known_limit": "Against 12 measured cases on GaN and SiC, ten of this method's conduction edges were within about 0.8 eV, as often high as low. MgO's was about 3 eV too low, and that of an oxide of Al and Ti 1.5 eV too high. So a change in the barrier for electrons between insulators was no better than predicting none.", "caveats": ["By our own rule, a cell is partly crystallised if its cations' strongest Bragg peak is over half a perfect crystal's. Glassy ones have 0.15 to 0.4 of it, and some lie between.", "The hybrid's gaps of these glasses can miss those of real films by about 2 eV either way. Silica's is 9.9 eV against a measured 8.9 (Afanas'ev and Stesmans, 2000), and MgO's barriers on GaN are 2.3 eV for holes and 0.1 for electrons, against a measured 1.2 and 2.8 (Supardan and colleagues, 2019)."], "against_photoemission": "This very pair wasn't compared. In the check's Al₂O₃ on 4H-SiC, the insulator's conduction edge over the channel's valence edge is 0.82 eV below one group's measured value, and the barrier for holes is 0.71 eV above one group's measured value. This design may miss by another amount.", "quench_ps": 13.8, "partly_crystallised": false, "strongest_bragg_peak_of_the_cations": 0.178, "barriers_ev": {"electrons": 0.271, "holes": 3.2}, "r2scan_gap_at_one_k_point_ev": 2.232, "largest_force_left_ev_angstrom": 0.111, "structure_from_learned_potential": {"lattice_angstrom": [[9.228, 5.328, 0.0], [-9.228, 5.328, 0.0], [0.0, 0.0, 47.696]], "sites_fractional": [["Si", 0.9998, 0.5019, 0.5732], ["Si", 0.167, 0.8397, 0.5748], ["Si", 0.0035, 0.0058, 0.5756], ["Si", 0.1642, 0.3396, 0.5753], ["Si", 0.3323, 0.6674, 0.5746], ["Si", 0.342, 0.1714, 0.576], ["Si", 0.5, 0.5037, 0.5756], ["Si", 0.668, 0.8375, 0.5763], ["Si", 0.5019, 0.002, 0.5745], ["Si", 0.6692, 0.3364, 0.574], ["Si", 0.838, 0.6723, 0.5754], ["Si", 0.834, 0.1705, 0.5751], ["C", 0.1673, 0.6709, 0.562], ["C", 0.3349, 0.0031, 0.5616], ["C", 0.172, 0.1728, 0.5634], ["C", 0.334, 0.5024, 0.5614], ["C", 0.5002, 0.834, 0.5621], ["C", 0.5034, 0.3385, 0.562], ["C", 0.6685, 0.6699, 0.5627], ["C", 0.835, 0.0036, 0.5625], ["C", 0.6675, 0.1693, 0.561], ["C", 0.8339, 0.5037, 0.5615], ["C", 0.0014, 0.8382, 0.5613], ["C", 0.9992, 0.3355, 0.5605], ["Si", 0.167, 0.6675, 0.5219], ["Si", 0.3333, 0.0006, 0.522], ["Si", 0.1678, 0.1677, 0.5227], ["Si", 0.3335, 0.5002, 0.5219], ["Si", 0.5001, 0.8332, 0.5222], ["Si", 0.5003, 0.3342, 0.5221], ["Si", 0.6669, 0.6673, 0.5225], ["Si", 0.8335, 0.0004, 0.5224], ["Si", 0.6669, 0.1671, 0.5217], ["Si", 0.8331, 0.5005, 0.5217], ["Si", 0.0, 0.8342, 0.5219], ["Si", 0.9997, 0.3333, 0.5215], ["C", 0.1667, 0.5, 0.5087], ["C", 0.3333, 0.8333, 0.5087], ["C", 0.1667, 1.0, 0.5087], ["C", 0.3333, 0.3333, 0.5087], ["C", 0.5, 0.6667, 0.5087], ["C", 0.5, 0.1667, 0.5087], ["C", 0.6667, 0.5, 0.5087], ["C", 0.8333, 0.8333, 0.5087], ["C", 0.6667, 1.0, 0.5087], ["C", 0.8333, 0.3333, 0.5087], ["C", 0.0, 0.6667, 0.5087], ["C", 0.0, 0.1667, 0.5087], ["Si", 0.1667, 0.5, 0.469], ["Si", 0.3333, 0.8333, 0.469], ["Si", 0.1667, 1.0, 0.469], ["Si", 0.3333, 0.3333, 0.469], ["Si", 0.5, 0.6667, 0.469], ["Si", 0.5, 0.1667, 0.469], ["Si", 0.6667, 0.5, 0.469], ["Si", 0.8333, 0.8333, 0.469], ["Si", 0.6667, 1.0, 0.469], ["Si", 0.8333, 0.3333, 0.469], ["Si", 0.0, 0.6667, 0.469], ["Si", 0.0, 0.1667, 0.469], ["C", 0.1667, 0.6667, 0.4558], ["C", 0.3333, 0.0, 0.4558], ["C", 0.1667, 0.1667, 0.4558], ["C", 0.3333, 0.5, 0.4558], ["C", 0.5, 0.8333, 0.4558], ["C", 0.5, 0.3333, 0.4558], ["C", 0.6667, 0.6667, 0.4558], ["C", 0.8333, 0.0, 0.4558], ["C", 0.6667, 0.1667, 0.4558], ["C", 0.8333, 0.5, 0.4558], ["C", 0.0, 0.8333, 0.4558], ["C", 0.0, 0.3333, 0.4558], ["Si", 0.1667, 0.6667, 0.4162], ["Si", 0.3333, 0.0, 0.4162], ["Si", 0.1667, 0.1667, 0.4162], ["Si", 0.3333, 0.5, 0.4162], ["Si", 0.5, 0.8333, 0.4162], ["Si", 0.5, 0.3333, 0.4162], ["Si", 0.6667, 0.6667, 0.4162], ["Si", 0.8333, 0.0, 0.4162], ["Si", 0.6667, 0.1667, 0.4162], ["Si", 0.8333, 0.5, 0.4162], ["Si", 0.0, 0.8333, 0.4162], ["Si", 0.0, 0.3333, 0.4162], ["C", 1.0, 0.5, 0.4031], ["C", 0.1667, 0.8333, 0.4031], ["C", 0.0, 0.0, 0.4031], ["C", 0.1667, 0.3333, 0.4031], ["C", 0.3333, 0.6667, 0.4031], ["C", 0.3333, 0.1667, 0.4031], ["C", 0.5, 0.5, 0.4031], ["C", 0.6667, 0.8333, 0.4031], ["C", 0.5, 1.0, 0.4031], ["C", 0.6667, 0.3333, 0.4031], ["C", 0.8333, 0.6667, 0.4031], ["C", 0.8333, 0.1667, 0.4031], ["Si", 1.0, 0.5, 0.3634], ["Si", 0.1667, 0.8333, 0.3634], ["Si", 0.0, 0.0, 0.3634], ["Si", 0.1667, 0.3333, 0.3634], ["Si", 0.3333, 0.6667, 0.3634], ["Si", 0.3333, 0.1667, 0.3634], ["Si", 0.5, 0.5, 0.3634], ["Si", 0.6667, 0.8333, 0.3634], ["Si", 0.5, 1.0, 0.3634], ["Si", 0.6667, 0.3333, 0.3634], ["Si", 0.8333, 0.6667, 0.3634], ["Si", 0.8333, 0.1667, 0.3634], ["C", 0.1667, 0.6667, 0.3502], ["C", 0.3333, 0.0, 0.3502], ["C", 0.1667, 0.1667, 0.3502], ["C", 0.3333, 0.5, 0.3502], ["C", 0.5, 0.8333, 0.3502], ["C", 0.5, 0.3333, 0.3502], ["C", 0.6667, 0.6667, 0.3502], ["C", 0.8333, 0.0, 0.3502], ["C", 0.6667, 0.1667, 0.3502], ["C", 0.8333, 0.5, 0.3502], ["C", 0.0, 0.8333, 0.3502], ["C", 0.0, 0.3333, 0.3502], ["H", 0.1667, 0.6667, 0.3277], ["H", 0.3333, 0.0, 0.3277], ["H", 0.1667, 0.1667, 0.3277], ["H", 0.3333, 0.5, 0.3277], ["H", 0.5, 0.8333, 0.3277], ["H", 0.5, 0.3333, 0.3277], ["H", 0.6667, 0.6667, 0.3277], ["H", 0.8333, 0.0, 0.3277], ["H", 0.6667, 0.1667, 0.3277], ["H", 0.8333, 0.5, 0.3277], ["H", 0.0, 0.8333, 0.3277], ["H", 0.0, 0.3333, 0.3277], ["Si", 0.0, 0.4993, 0.9993], ["Si", 0.1651, 0.829, 0.0007], ["Si", 0.0023, 0.0017, 0.998], ["Si", 0.1678, 0.3275, 0.9981], ["Si", 0.3314, 0.6622, 0.9998], ["Si", 0.3335, 0.1674, 0.0016], ["Si", 0.5021, 0.4982, 0.9998], ["Si", 0.6657, 0.8345, 0.9985], ["Si", 0.4926, 0.9959, 0.0005], ["Si", 0.6642, 0.3317, 0.002], ["Si", 0.8299, 0.6629, 0.0003], ["Si", 0.8323, 0.1649, 0.0002], ["C", 0.165, 0.6638, 0.0135], ["C", 0.3292, 0.9966, 0.0135], ["C", 0.1655, 0.1642, 0.0137], ["C", 0.3332, 0.496, 0.0122], ["C", 0.4974, 0.8321, 0.0127], ["C", 0.5005, 0.3326, 0.0144], ["C", 0.6668, 0.667, 0.0129], ["C", 0.8351, 1.0, 0.0124], ["C", 0.6627, 0.1631, 0.0131], ["C", 0.8327, 0.498, 0.0133], ["C", 0.9978, 0.831, 0.0118], ["C", 0.0015, 0.333, 0.0118], ["Si", 0.1663, 0.666, 0.0529], ["Si", 0.3324, 0.999, 0.0532], ["Si", 0.1659, 0.1664, 0.0528], ["Si", 0.3332, 0.4989, 0.0522], ["Si", 0.4997, 0.8332, 0.0525], ["Si", 0.5, 0.3336, 0.0534], ["Si", 0.6668, 0.667, 0.0526], ["Si", 0.8342, 0.0001, 0.0522], ["Si", 0.6657, 0.1656, 0.053], ["Si", 0.8333, 0.4999, 0.053], ["Si", 0.9993, 0.8332, 0.0524], ["Si", 0.0009, 0.3335, 0.0522], ["C", 0.1667, 0.5, 0.0659], ["C", 0.3333, 0.8333, 0.0659], ["C", 0.1667, 1.0, 0.0659], ["C", 0.3333, 0.3333, 0.0659], ["C", 0.5, 0.6667, 0.0659], ["C", 0.5, 0.1667, 0.0659], ["C", 0.6667, 0.5, 0.0659], ["C", 0.8333, 0.8333, 0.0659], ["C", 0.6667, 1.0, 0.0659], ["C", 0.8333, 0.3333, 0.0659], ["C", 0.0, 0.6667, 0.0659], ["C", 0.0, 0.1667, 0.0659], ["Si", 0.1667, 0.5, 0.1056], ["Si", 0.3333, 0.8333, 0.1056], ["Si", 0.1667, 1.0, 0.1056], ["Si", 0.3333, 0.3333, 0.1056], ["Si", 0.5, 0.6667, 0.1056], ["Si", 0.5, 0.1667, 0.1056], ["Si", 0.6667, 0.5, 0.1056], ["Si", 0.8333, 0.8333, 0.1056], ["Si", 0.6667, 1.0, 0.1056], ["Si", 0.8333, 0.3333, 0.1056], ["Si", 0.0, 0.6667, 0.1056], ["Si", 0.0, 0.1667, 0.1056], ["C", 0.1667, 0.6667, 0.1188], ["C", 0.3333, 0.0, 0.1188], ["C", 0.1667, 0.1667, 0.1188], ["C", 0.3333, 0.5, 0.1188], ["C", 0.5, 0.8333, 0.1188], ["C", 0.5, 0.3333, 0.1188], ["C", 0.6667, 0.6667, 0.1188], ["C", 0.8333, 0.0, 0.1188], ["C", 0.6667, 0.1667, 0.1188], ["C", 0.8333, 0.5, 0.1188], ["C", 0.0, 0.8333, 0.1188], ["C", 0.0, 0.3333, 0.1188], ["Si", 0.1667, 0.6667, 0.1584], ["Si", 0.3333, 0.0, 0.1584], ["Si", 0.1667, 0.1667, 0.1584], ["Si", 0.3333, 0.5, 0.1584], ["Si", 0.5, 0.8333, 0.1584], ["Si", 0.5, 0.3333, 0.1584], ["Si", 0.6667, 0.6667, 0.1584], ["Si", 0.8333, 0.0, 0.1584], ["Si", 0.6667, 0.1667, 0.1584], ["Si", 0.8333, 0.5, 0.1584], ["Si", 0.0, 0.8333, 0.1584], ["Si", 0.0, 0.3333, 0.1584], ["C", 1.0, 0.5, 0.1715], ["C", 0.1667, 0.8333, 0.1715], ["C", 0.0, 0.0, 0.1715], ["C", 0.1667, 0.3333, 0.1715], ["C", 0.3333, 0.6667, 0.1715], ["C", 0.3333, 0.1667, 0.1715], ["C", 0.5, 0.5, 0.1715], ["C", 0.6667, 0.8333, 0.1715], ["C", 0.5, 1.0, 0.1715], ["C", 0.6667, 0.3333, 0.1715], ["C", 0.8333, 0.6667, 0.1715], ["C", 0.8333, 0.1667, 0.1715], ["Si", 1.0, 0.5, 0.2112], ["Si", 0.1667, 0.8333, 0.2112], ["Si", 0.0, 0.0, 0.2112], ["Si", 0.1667, 0.3333, 0.2112], ["Si", 0.3333, 0.6667, 0.2112], ["Si", 0.3333, 0.1667, 0.2112], ["Si", 0.5, 0.5, 0.2112], ["Si", 0.6667, 0.8333, 0.2112], ["Si", 0.5, 1.0, 0.2112], ["Si", 0.6667, 0.3333, 0.2112], ["Si", 0.8333, 0.6667, 0.2112], ["Si", 0.8333, 0.1667, 0.2112], ["C", 0.1667, 0.6667, 0.2244], ["C", 0.3333, 0.0, 0.2244], ["C", 0.1667, 0.1667, 0.2244], ["C", 0.3333, 0.5, 0.2244], ["C", 0.5, 0.8333, 0.2244], ["C", 0.5, 0.3333, 0.2244], ["C", 0.6667, 0.6667, 0.2244], ["C", 0.8333, 0.0, 0.2244], ["C", 0.6667, 0.1667, 0.2244], ["C", 0.8333, 0.5, 0.2244], ["C", 0.0, 0.8333, 0.2244], ["C", 0.0, 0.3333, 0.2244], ["H", 0.1667, 0.6667, 0.2468], ["H", 0.3333, 0.0, 0.2468], ["H", 0.1667, 0.1667, 0.2468], ["H", 0.3333, 0.5, 0.2468], ["H", 0.5, 0.8333, 0.2468], ["H", 0.5, 0.3333, 0.2468], ["H", 0.6667, 0.6667, 0.2468], ["H", 0.8333, 0.0, 0.2468], ["H", 0.6667, 0.1667, 0.2468], ["H", 0.8333, 0.5, 0.2468], ["H", 0.0, 0.8333, 0.2468], ["H", 0.0, 0.3333, 0.2468], ["O", 0.2195, 0.2397, 0.9117], ["Al", 0.5163, 0.1523, 0.6283], ["Al", 0.9563, 0.7764, 0.7797], ["Sr", 0.6994, 0.0487, 0.7941], ["Al", 0.9686, 0.8478, 0.6292], ["O", 0.5038, 0.009, 0.6084], ["O", 0.627, 0.0687, 0.7122], ["O", 0.433, 0.4453, 0.8733], ["Sr", 0.9929, 0.7251, 0.8647], ["O", 0.9615, 0.6493, 0.7547], ["O", 0.1544, 0.3556, 0.609], ["Al", 0.0787, 0.9252, 0.6943], ["O", 0.2653, 0.051, 0.8646], ["O", 0.1909, 0.6038, 0.795], ["Sr", 0.4462, 0.1767, 0.6979], ["Al", 0.694, 0.8426, 0.6459], ["Al", 0.6248, 0.5253, 0.8784], ["O", 0.1057, 0.9169, 0.6574], ["O", 0.6634, 0.3293, 0.966], ["Sr", 0.7607, 0.7999, 0.9267], ["O", 0.2753, 0.3553, 0.7882], ["O", 0.6646, 0.839, 0.9655], ["O", 0.1234, 0.9325, 0.7748], ["O", 0.3369, 0.1712, 0.9679], ["O", 0.4611, 0.3725, 0.6759], ["Al", 0.4021, 0.0272, 0.8488], ["O", 0.221, 0.5113, 0.9091], ["O", 0.3195, 0.6555, 0.9664], ["O", 0.8544, 0.0357, 0.8366], ["O", 0.2008, 0.7083, 0.6535], ["O", 0.403, 0.6214, 0.8238], ["Sr", 0.2521, 0.8032, 0.7544], ["O", 0.974, 0.4039, 0.6536], ["Al", 0.6501, 0.2702, 0.8427], ["O", 0.3945, 0.0395, 0.6556], ["O", 0.1914, 0.0946, 0.7082], ["O", 0.7249, 0.7196, 0.8646], ["O", 0.4567, 0.8708, 0.7858], ["Sr", 0.9922, 0.3334, 0.927], ["Sr", 0.6619, 0.6403, 0.8128], ["Al", 0.8266, 0.9241, 0.8664], ["O", 0.691, 0.1855, 0.9186], ["Sr", 0.6837, 0.5339, 0.6515], ["Al", 0.6564, 0.1631, 0.9528], ["Al", 0.1915, 0.1553, 0.9479], ["O", 0.1043, 0.3476, 0.8315], ["O", 0.9925, 0.4929, 0.6078], ["O", 0.6817, 0.4406, 0.8536], ["O", 0.0223, 0.012, 0.9637], ["Al", 0.9651, 0.4355, 0.6895], ["O", 0.6244, 0.7792, 0.7204], ["O", 0.9866, 0.9583, 0.8843], ["Sr", 0.1287, 0.1384, 0.7559], ["Al", 0.2366, 0.4709, 0.8074], ["O", 0.6604, 0.8377, 0.6102], ["O", 0.8015, 0.2728, 0.8266], ["O", 0.4816, 0.1761, 0.8245], ["Al", 0.4178, 0.5902, 0.6312], ["O", 0.4927, 0.5062, 0.6104], ["O", 0.6676, 0.5148, 0.9133], ["O", 0.9115, 0.8209, 0.7148], ["O", 0.1278, 0.792, 0.7063], ["Al", 0.3482, 0.6613, 0.9311], ["Sr", 0.2293, 0.2311, 0.6435], ["Al", 0.3392, 0.4395, 0.9045], ["Al", 0.1415, 0.5084, 0.6316], ["O", 0.2675, 0.4851, 0.6534], ["O", 0.1345, 0.5344, 0.705], ["O", 0.3862, 0.7933, 0.7047], ["O", 0.3186, 0.6492, 0.6094], ["O", 0.4841, 0.0147, 0.9647], ["O", 0.8295, 0.6422, 0.9642], ["Sr", 0.9236, 0.4654, 0.7897], ["Al", 0.7268, 0.1401, 0.6784], ["O", 0.8335, 0.8127, 0.6542], ["O", 0.6822, 0.2327, 0.6541], ["O", 0.5796, 0.1083, 0.8654], ["O", 0.6755, 0.3316, 0.6096], ["O", 0.9939, 0.6781, 0.9128], ["Sr", 0.3065, 0.2599, 0.8338], ["Al", 0.0026, 0.6651, 0.9476], ["O", 0.5239, 0.4923, 0.9662], ["O", 0.0103, 0.0049, 0.6099], ["O", 0.8634, 0.5227, 0.6964], ["O", 0.7922, 0.2501, 0.7617], ["Al", 0.3525, 0.75, 0.8112], ["O", 0.6811, 0.9638, 0.6699], ["Al", 0.6583, 0.4796, 0.9483], ["O", 0.3584, 0.8225, 0.9188], ["Al", 0.244, 0.8835, 0.6419], ["O", 0.8922, 0.2296, 0.8794], ["O", 0.8583, 0.0417, 0.7423], ["O", 0.6994, 0.9371, 0.8887], ["Al", 0.8364, 0.3296, 0.6265], ["O", 0.1569, 0.8482, 0.6092], ["Al", 0.7915, 0.8529, 0.7369], ["Al", 0.3128, 0.9263, 0.9403], ["Sr", 0.3953, 0.5368, 0.6974], ["O", 0.2276, 0.0151, 0.9248], ["O", 0.1649, 0.3036, 0.964], ["Al", 0.7982, 0.1626, 0.7325], ["O", 0.8551, 0.6825, 0.6096], ["O", 0.3734, 0.179, 0.6103], ["O", 0.8326, 0.1841, 0.6091], ["O", 0.1636, 0.8174, 0.9653], ["Al", 0.9286, 0.2302, 0.8437], ["Al", 0.5709, 0.8831, 0.7016], ["Al", 0.217, 0.706, 0.6897], ["O", 0.3388, 0.8432, 0.8411], ["Al", 0.7103, 0.1087, 0.8887], ["O", 0.4803, 0.6228, 0.9171], ["Al", 0.173, 0.0627, 0.8939], ["Al", 0.9435, 0.6699, 0.7191], ["O", 0.9068, 0.6787, 0.8115], ["Sr", 0.4528, 0.736, 0.8731], ["O", 0.8142, 0.1718, 0.9664], ["O", 0.8782, 0.2524, 0.7003], ["O", 0.5418, 0.6834, 0.6578], ["O", 0.7979, 0.7886, 0.7709], ["O", 0.9974, 0.5134, 0.9648]]}, "structure_after_r2scan": {"lattice_angstrom": [[9.228, 5.328, 0.0], [-9.228, 5.328, 0.0], [0.0, 0.0, 47.696]], "sites_fractional": [["Si", 0.9992, 0.5003, 0.5731], ["Si", 0.1664, 0.8377, 0.5746], ["Si", 0.0031, 0.0041, 0.5755], ["Si", 0.1638, 0.3377, 0.5749], ["Si", 0.3321, 0.6659, 0.5742], ["Si", 0.3418, 0.1697, 0.5757], ["Si", 0.4996, 0.5021, 0.5752], ["Si", 0.6674, 0.8356, 0.576], ["Si", 0.5013, 0.0002, 0.5742], ["Si", 0.6688, 0.3348, 0.5739], ["Si", 0.8373, 0.6705, 0.5751], ["Si", 0.8337, 0.1687, 0.5748], ["C", 0.1669, 0.6695, 0.562], ["C", 0.3343, 0.0012, 0.5615], ["C", 0.1716, 0.1712, 0.5633], ["C", 0.3336, 0.501, 0.5612], ["C", 0.5, 0.8328, 0.562], ["C", 0.5032, 0.3373, 0.5619], ["C", 0.6681, 0.6685, 0.5626], ["C", 0.8347, 0.0019, 0.5625], ["C", 0.667, 0.1678, 0.5609], ["C", 0.8336, 0.5023, 0.5615], ["C", 0.0011, 0.8369, 0.5612], ["C", 0.9988, 0.3341, 0.5603], ["Si", 0.1668, 0.6673, 0.5219], ["Si", 0.3331, 0.0002, 0.522], ["Si", 0.1678, 0.1674, 0.5226], ["Si", 0.3335, 0.5, 0.5219], ["Si", 0.5, 0.8329, 0.5221], ["Si", 0.5005, 0.334, 0.522], ["Si", 0.6669, 0.667, 0.5224], ["Si", 0.8334, 0.0001, 0.5224], ["Si", 0.6668, 0.1668, 0.5217], ["Si", 0.8329, 0.5001, 0.5217], ["Si", 0.0, 0.8341, 0.5219], ["Si", 0.9996, 0.333, 0.5215], ["C", 0.1667, 0.5, 0.5087], ["C", 0.3333, 0.8333, 0.5087], ["C", 0.1667, 1.0, 0.5087], ["C", 0.3333, 0.3333, 0.5087], ["C", 0.5, 0.6667, 0.5087], ["C", 0.5, 0.1667, 0.5087], ["C", 0.6667, 0.5, 0.5087], ["C", 0.8333, 0.8333, 0.5087], ["C", 0.6667, 1.0, 0.5087], ["C", 0.8333, 0.3333, 0.5087], ["C", 0.0, 0.6667, 0.5087], ["C", 0.0, 0.1667, 0.5087], ["Si", 0.1667, 0.5, 0.469], ["Si", 0.3333, 0.8333, 0.469], ["Si", 0.1667, 1.0, 0.469], ["Si", 0.3333, 0.3333, 0.469], ["Si", 0.5, 0.6667, 0.469], ["Si", 0.5, 0.1667, 0.469], ["Si", 0.6667, 0.5, 0.469], ["Si", 0.8333, 0.8333, 0.469], ["Si", 0.6667, 1.0, 0.469], ["Si", 0.8333, 0.3333, 0.469], ["Si", 0.0, 0.6667, 0.469], ["Si", 0.0, 0.1667, 0.469], ["C", 0.1667, 0.6667, 0.4558], ["C", 0.3333, 0.0, 0.4558], ["C", 0.1667, 0.1667, 0.4558], ["C", 0.3333, 0.5, 0.4558], ["C", 0.5, 0.8333, 0.4558], ["C", 0.5, 0.3333, 0.4558], ["C", 0.6667, 0.6667, 0.4558], ["C", 0.8333, 0.0, 0.4558], ["C", 0.6667, 0.1667, 0.4558], ["C", 0.8333, 0.5, 0.4558], ["C", 0.0, 0.8333, 0.4558], ["C", 0.0, 0.3333, 0.4558], ["Si", 0.1667, 0.6667, 0.4162], ["Si", 0.3333, 0.0, 0.4162], ["Si", 0.1667, 0.1667, 0.4162], ["Si", 0.3333, 0.5, 0.4162], ["Si", 0.5, 0.8333, 0.4162], ["Si", 0.5, 0.3333, 0.4162], ["Si", 0.6667, 0.6667, 0.4162], ["Si", 0.8333, 0.0, 0.4162], ["Si", 0.6667, 0.1667, 0.4162], ["Si", 0.8333, 0.5, 0.4162], ["Si", 0.0, 0.8333, 0.4162], ["Si", 0.0, 0.3333, 0.4162], ["C", 1.0, 0.5, 0.4031], ["C", 0.1667, 0.8333, 0.4031], ["C", 0.0, 0.0, 0.4031], ["C", 0.1667, 0.3333, 0.4031], ["C", 0.3333, 0.6667, 0.4031], ["C", 0.3333, 0.1667, 0.4031], ["C", 0.5, 0.5, 0.4031], ["C", 0.6667, 0.8333, 0.4031], ["C", 0.5, 1.0, 0.4031], ["C", 0.6667, 0.3333, 0.4031], ["C", 0.8333, 0.6667, 0.4031], ["C", 0.8333, 0.1667, 0.4031], ["Si", 1.0, 0.5, 0.3634], ["Si", 0.1667, 0.8333, 0.3634], ["Si", 0.0, 0.0, 0.3634], ["Si", 0.1667, 0.3333, 0.3634], ["Si", 0.3333, 0.6667, 0.3634], ["Si", 0.3333, 0.1667, 0.3634], ["Si", 0.5, 0.5, 0.3634], ["Si", 0.6667, 0.8333, 0.3634], ["Si", 0.5, 1.0, 0.3634], ["Si", 0.6667, 0.3333, 0.3634], ["Si", 0.8333, 0.6667, 0.3634], ["Si", 0.8333, 0.1667, 0.3634], ["C", 0.1667, 0.6667, 0.3502], ["C", 0.3333, 0.0, 0.3502], ["C", 0.1667, 0.1667, 0.3502], ["C", 0.3333, 0.5, 0.3502], ["C", 0.5, 0.8333, 0.3502], ["C", 0.5, 0.3333, 0.3502], ["C", 0.6667, 0.6667, 0.3502], ["C", 0.8333, 0.0, 0.3502], ["C", 0.6667, 0.1667, 0.3502], ["C", 0.8333, 0.5, 0.3502], ["C", 0.0, 0.8333, 0.3502], ["C", 0.0, 0.3333, 0.3502], ["H", 0.1667, 0.6667, 0.3277], ["H", 0.3333, 0.0, 0.3277], ["H", 0.1667, 0.1667, 0.3277], ["H", 0.3333, 0.5, 0.3277], ["H", 0.5, 0.8333, 0.3277], ["H", 0.5, 0.3333, 0.3277], ["H", 0.6667, 0.6667, 0.3277], ["H", 0.8333, 0.0, 0.3277], ["H", 0.6667, 0.1667, 0.3277], ["H", 0.8333, 0.5, 0.3277], ["H", 0.0, 0.8333, 0.3277], ["H", 0.0, 0.3333, 0.3277], ["Si", 0.9997, 0.4992, 0.9991], ["Si", 0.1651, 0.8287, 0.0008], ["Si", 0.0018, 0.0008, 0.998], ["Si", 0.1672, 0.3275, 0.9982], ["Si", 0.3313, 0.6618, 0.9998], ["Si", 0.3337, 0.1674, 0.0014], ["Si", 0.5021, 0.498, 0.9996], ["Si", 0.6655, 0.834, 0.9984], ["Si", 0.4923, 0.9948, 0.0006], ["Si", 0.664, 0.3311, 0.0019], ["Si", 0.8297, 0.6626, 0.0003], ["Si", 0.8321, 0.1644, 0.0], ["C", 0.165, 0.6635, 0.0134], ["C", 0.3293, 0.9966, 0.0134], ["C", 0.1653, 0.1639, 0.0136], ["C", 0.3332, 0.4958, 0.012], ["C", 0.4974, 0.8314, 0.0126], ["C", 0.5003, 0.3322, 0.0143], ["C", 0.6666, 0.6669, 0.0127], ["C", 0.8348, 0.9995, 0.0122], ["C", 0.6626, 0.1626, 0.013], ["C", 0.8324, 0.4976, 0.0131], ["C", 0.9978, 0.8305, 0.0117], ["C", 0.0009, 0.3328, 0.0116], ["Si", 0.1663, 0.6658, 0.0528], ["Si", 0.3323, 0.9988, 0.0531], ["Si", 0.1658, 0.1663, 0.0527], ["Si", 0.3332, 0.4987, 0.0522], ["Si", 0.4995, 0.833, 0.0524], ["Si", 0.4999, 0.3334, 0.0533], ["Si", 0.6668, 0.6669, 0.0524], ["Si", 0.8342, 0.0, 0.0521], ["Si", 0.6656, 0.1655, 0.0529], ["Si", 0.8332, 0.4997, 0.0529], ["Si", 0.9992, 0.833, 0.0523], ["Si", 0.0009, 0.3334, 0.0521], ["C", 0.1667, 0.5, 0.0659], ["C", 0.3333, 0.8333, 0.0659], ["C", 0.1667, 1.0, 0.0659], ["C", 0.3333, 0.3333, 0.0659], ["C", 0.5, 0.6667, 0.0659], ["C", 0.5, 0.1667, 0.0659], ["C", 0.6667, 0.5, 0.0659], ["C", 0.8333, 0.8333, 0.0659], ["C", 0.6667, 1.0, 0.0659], ["C", 0.8333, 0.3333, 0.0659], ["C", 0.0, 0.6667, 0.0659], ["C", 0.0, 0.1667, 0.0659], ["Si", 0.1667, 0.5, 0.1056], ["Si", 0.3333, 0.8333, 0.1056], ["Si", 0.1667, 1.0, 0.1056], ["Si", 0.3333, 0.3333, 0.1056], ["Si", 0.5, 0.6667, 0.1056], ["Si", 0.5, 0.1667, 0.1056], ["Si", 0.6667, 0.5, 0.1056], ["Si", 0.8333, 0.8333, 0.1056], ["Si", 0.6667, 1.0, 0.1056], ["Si", 0.8333, 0.3333, 0.1056], ["Si", 0.0, 0.6667, 0.1056], ["Si", 0.0, 0.1667, 0.1056], ["C", 0.1667, 0.6667, 0.1188], ["C", 0.3333, 0.0, 0.1188], ["C", 0.1667, 0.1667, 0.1188], ["C", 0.3333, 0.5, 0.1188], ["C", 0.5, 0.8333, 0.1188], ["C", 0.5, 0.3333, 0.1188], ["C", 0.6667, 0.6667, 0.1188], ["C", 0.8333, 0.0, 0.1188], ["C", 0.6667, 0.1667, 0.1188], ["C", 0.8333, 0.5, 0.1188], ["C", 0.0, 0.8333, 0.1188], ["C", 0.0, 0.3333, 0.1188], ["Si", 0.1667, 0.6667, 0.1584], ["Si", 0.3333, 0.0, 0.1584], ["Si", 0.1667, 0.1667, 0.1584], ["Si", 0.3333, 0.5, 0.1584], ["Si", 0.5, 0.8333, 0.1584], ["Si", 0.5, 0.3333, 0.1584], ["Si", 0.6667, 0.6667, 0.1584], ["Si", 0.8333, 0.0, 0.1584], ["Si", 0.6667, 0.1667, 0.1584], ["Si", 0.8333, 0.5, 0.1584], ["Si", 0.0, 0.8333, 0.1584], ["Si", 0.0, 0.3333, 0.1584], ["C", 1.0, 0.5, 0.1715], ["C", 0.1667, 0.8333, 0.1715], ["C", 0.0, 0.0, 0.1715], ["C", 0.1667, 0.3333, 0.1715], ["C", 0.3333, 0.6667, 0.1715], ["C", 0.3333, 0.1667, 0.1715], ["C", 0.5, 0.5, 0.1715], ["C", 0.6667, 0.8333, 0.1715], ["C", 0.5, 1.0, 0.1715], ["C", 0.6667, 0.3333, 0.1715], ["C", 0.8333, 0.6667, 0.1715], ["C", 0.8333, 0.1667, 0.1715], ["Si", 1.0, 0.5, 0.2112], ["Si", 0.1667, 0.8333, 0.2112], ["Si", 0.0, 0.0, 0.2112], ["Si", 0.1667, 0.3333, 0.2112], ["Si", 0.3333, 0.6667, 0.2112], ["Si", 0.3333, 0.1667, 0.2112], ["Si", 0.5, 0.5, 0.2112], ["Si", 0.6667, 0.8333, 0.2112], ["Si", 0.5, 1.0, 0.2112], ["Si", 0.6667, 0.3333, 0.2112], ["Si", 0.8333, 0.6667, 0.2112], ["Si", 0.8333, 0.1667, 0.2112], ["C", 0.1667, 0.6667, 0.2244], ["C", 0.3333, 0.0, 0.2244], ["C", 0.1667, 0.1667, 0.2244], ["C", 0.3333, 0.5, 0.2244], ["C", 0.5, 0.8333, 0.2244], ["C", 0.5, 0.3333, 0.2244], ["C", 0.6667, 0.6667, 0.2244], ["C", 0.8333, 0.0, 0.2244], ["C", 0.6667, 0.1667, 0.2244], ["C", 0.8333, 0.5, 0.2244], ["C", 0.0, 0.8333, 0.2244], ["C", 0.0, 0.3333, 0.2244], ["H", 0.1667, 0.6667, 0.2468], ["H", 0.3333, 0.0, 0.2468], ["H", 0.1667, 0.1667, 0.2468], ["H", 0.3333, 0.5, 0.2468], ["H", 0.5, 0.8333, 0.2468], ["H", 0.5, 0.3333, 0.2468], ["H", 0.6667, 0.6667, 0.2468], ["H", 0.8333, 0.0, 0.2468], ["H", 0.6667, 0.1667, 0.2468], ["H", 0.8333, 0.5, 0.2468], ["H", 0.0, 0.8333, 0.2468], ["H", 0.0, 0.3333, 0.2468], ["O", 0.2199, 0.2377, 0.9119], ["Al", 0.5156, 0.1484, 0.628], ["Al", 0.9592, 0.7692, 0.7802], ["Sr", 0.7121, 0.0384, 0.7927], ["Al", 0.9709, 0.8447, 0.6289], ["O", 0.5026, 0.0056, 0.6081], ["O", 0.6315, 0.0634, 0.7125], ["O", 0.4316, 0.4455, 0.8741], ["Sr", 0.0171, 0.7429, 0.865], ["O", 0.9643, 0.6417, 0.7554], ["O", 0.1531, 0.3527, 0.6086], ["Al", 0.0784, 0.9159, 0.6946], ["O", 0.2563, 0.0393, 0.8646], ["O", 0.1998, 0.6034, 0.7932], ["Sr", 0.4444, 0.1696, 0.6974], ["Al", 0.6944, 0.8388, 0.6455], ["Al", 0.6241, 0.521, 0.8782], ["O", 0.1051, 0.9099, 0.6578], ["O", 0.6631, 0.3275, 0.9658], ["Sr", 0.7609, 0.7957, 0.9272], ["O", 0.2792, 0.3501, 0.789], ["O", 0.6641, 0.8389, 0.9652], ["O", 0.1255, 0.9253, 0.775], ["O", 0.3373, 0.1726, 0.9677], ["O", 0.4588, 0.3647, 0.6754], ["Al", 0.3955, 0.018, 0.8487], ["O", 0.2208, 0.5081, 0.9096], ["O", 0.3183, 0.6544, 0.9665], ["O", 0.8551, 0.0318, 0.8368], ["O", 0.202, 0.7046, 0.6536], ["O", 0.4023, 0.6153, 0.8242], ["Sr", 0.2579, 0.805, 0.755], ["O", 0.9743, 0.3971, 0.6533], ["Al", 0.6398, 0.2594, 0.8417], ["O", 0.3936, 0.0357, 0.6552], ["O", 0.1915, 0.0841, 0.7092], ["O", 0.7261, 0.7157, 0.8648], ["O", 0.4637, 0.8715, 0.7869], ["Sr", 0.9891, 0.3321, 0.9275], ["Sr", 0.6676, 0.6296, 0.8141], ["Al", 0.8257, 0.92, 0.8667], ["O", 0.6855, 0.18, 0.9185], ["Sr", 0.6812, 0.5306, 0.65], ["Al", 0.6547, 0.1607, 0.9529], ["Al", 0.1905, 0.1554, 0.9485], ["O", 0.0918, 0.3472, 0.8289], ["O", 0.9916, 0.4891, 0.6078], ["O", 0.6617, 0.4292, 0.8512], ["O", 0.0217, 0.0112, 0.9635], ["Al", 0.9686, 0.4282, 0.6893], ["O", 0.6254, 0.7714, 0.7206], ["O", 0.9864, 0.9591, 0.8849], ["Sr", 0.1305, 0.1313, 0.7564], ["Al", 0.2384, 0.4682, 0.8068], ["O", 0.6581, 0.8326, 0.61], ["O", 0.7905, 0.2606, 0.8259], ["O", 0.4702, 0.1641, 0.8242], ["Al", 0.4184, 0.5892, 0.6308], ["O", 0.4912, 0.5034, 0.61], ["O", 0.6669, 0.507, 0.913], ["O", 0.9116, 0.8098, 0.7151], ["O", 0.1287, 0.7832, 0.7066], ["Al", 0.3478, 0.6597, 0.9315], ["Sr", 0.2267, 0.2263, 0.6422], ["Al", 0.3396, 0.4378, 0.9056], ["Al", 0.1404, 0.5007, 0.6308], ["O", 0.2686, 0.4817, 0.6529], ["O", 0.1392, 0.5277, 0.7044], ["O", 0.3892, 0.7897, 0.7046], ["O", 0.3176, 0.646, 0.6091], ["O", 0.4829, 0.0124, 0.9647], ["O", 0.8294, 0.6418, 0.9639], ["Sr", 0.9315, 0.459, 0.7908], ["Al", 0.7279, 0.1348, 0.6784], ["O", 0.8353, 0.8111, 0.6538], ["O", 0.6817, 0.2266, 0.6541], ["O", 0.573, 0.1014, 0.8652], ["O", 0.6754, 0.3282, 0.6096], ["O", 0.9961, 0.6818, 0.9127], ["Sr", 0.3121, 0.261, 0.8346], ["Al", 0.003, 0.6665, 0.9477], ["O", 0.5251, 0.4923, 0.966], ["O", 0.0108, 0.0024, 0.6099], ["O", 0.8661, 0.513, 0.6972], ["O", 0.8082, 0.246, 0.7618], ["Al", 0.3555, 0.7464, 0.8114], ["O", 0.6816, 0.9586, 0.6699], ["Al", 0.6581, 0.4771, 0.9484], ["O", 0.3566, 0.8194, 0.9186], ["Al", 0.2435, 0.8787, 0.6417], ["O", 0.8867, 0.23, 0.8788], ["O", 0.8602, 0.032, 0.7422], ["O", 0.6974, 0.9345, 0.8882], ["Al", 0.8359, 0.325, 0.6264], ["O", 0.1547, 0.8453, 0.6092], ["Al", 0.7926, 0.8429, 0.737], ["Al", 0.3133, 0.924, 0.9405], ["Sr", 0.3935, 0.5283, 0.6969], ["O", 0.2306, 0.0141, 0.9248], ["O", 0.164, 0.3032, 0.9639], ["Al", 0.8047, 0.1566, 0.7322], ["O", 0.8546, 0.6803, 0.6094], ["O", 0.3738, 0.1764, 0.61], ["O", 0.8328, 0.1809, 0.6088], ["O", 0.163, 0.817, 0.9652], ["Al", 0.9216, 0.2255, 0.8433], ["Al", 0.5738, 0.8768, 0.7018], ["Al", 0.2199, 0.7006, 0.6896], ["O", 0.331, 0.8335, 0.8414], ["Al", 0.7059, 0.1051, 0.8886], ["O", 0.4806, 0.6216, 0.9175], ["Al", 0.1726, 0.0607, 0.8947], ["Al", 0.9458, 0.6601, 0.7197], ["O", 0.9132, 0.6743, 0.8123], ["Sr", 0.4521, 0.7301, 0.8735], ["O", 0.8136, 0.171, 0.9661], ["O", 0.8828, 0.2444, 0.6997], ["O", 0.5429, 0.6788, 0.6576], ["O", 0.7999, 0.78, 0.7713], ["O", 0.997, 0.5139, 0.9644]]}, "definitions": "The barrier for holes is the channel's valence edge less the insulator's, and that for electrons is the insulator's conduction edge less the channel's. By our own rule, the glass's valence edge passes over one filled level for every 20 anions, which in oxides usually puts it 0.2 to 0.7 eV under the highest, and with nitrogen can put it further. Its conduction edge passes over up to as many empty levels that are spread over fewer than ten atoms.", "run_times": ["r²SCAN and HSE06 on the channel's crystal (8 atoms): 8 s on 16 vCPUs (Intel Xeon).", "melt, quench and vibrations of the glass with PET-MAD, 6 runs (115 atoms): 1,090 to 1,220 s each on 4 vCPUs (Intel Xeon).", "r²SCAN relaxation of the glass in the DFT code, 6 runs (115 atoms): 148 to 572 s each on 16 vCPUs (Intel Xeon).", "levels of the glass in the DFT code, once with HSE06 and twice with dielectric-dependent PBE0, 6 runs (115 atoms): 304 to 1,011 s each on 16 vCPUs (Intel Xeon).", "melt and quench of the insulator on the channel with PET-MAD, 10 runs (288 atoms): 1,109 to 3,029 s each on 16 vCPUs (AMD EPYC, Intel Xeon).", "r²SCAN relaxation of the stack in the DFT code, 10 runs (384 atoms): 246 to 637 s each on 16 vCPUs (Intel Xeon)."]}